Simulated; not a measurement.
{"formula": "Ni5Pt4Cu", "space_group": "C2/m", "property": "relaxed structure and formation energy", "method": {"name": "r²SCAN", "program": "dft", "known_error": "On magnetic metals in our tests, it missed measured formation enthalpies by 0.08 eV per atom and volumes by 2% on average. Its competing phases and elements may have used any of our builds. Put on one zero, their energies agreed within 0.13 meV per atom in nine of ten, but about one magnetic run in fifty ended in another state."}, "notes": ["A learned potential took the relaxation's first steps, and DFT finished it. No distortion of lower symmetry was looked for, except any that an order of spins or orbitals brings, so the crystal may be unstable against one.", "The values with spin–orbit coupling rest on a further run, with no atom moved and the spins started along c. All the others leave it out.", "The hull is built from a list of measured and predicted phases of these elements, in the same method. Most of those were relaxed by a learned potential and then loosely by DFT, which in a few left the potential's cell as it was.", "In our tests the cohesive energies of 22 transition metals missed by 0.4 eV per atom on average, and a compound carries its elements' errors in proportion.", "The states at the Fermi level are averaged over about 0.1 eV.", "A label such as Ni1 counts that element's sites, in the structure's order.", "The formation energy is relative to ferromagnetic fcc Ni, fcc Pt and fcc Cu.", "Our list of phases has no other structure of this formula, so none was compared.", "r²SCAN can give a metal moments that are too large, or that the real one lacks, and can choose the wrong order."], "structure": {"cell": {"a": 13.409, "b": 3.751, "c": 5.225, "beta": 104.04}, "sites": [["Ni", "2a", 0, 0, 0], ["Ni", "4i", 0.1974, 0, 0.1014], ["Ni", "4i", 0.4022, 0, 0.7003], ["Pt", "4i", 0.2006, 0, 0.6048], ["Pt", "4i", 0.4034, 0, 0.1869], ["Cu", "2c", 0, 0, 0.5]], "relaxed_in": "r²SCAN", "before_relaxation": {"source": "a calculated one from the Alexandria database", "space_group": "C2/m", "cell": {"a": 13.49, "b": 3.776, "c": 5.281, "beta": 103.39}, "sites": [["Ni", "2a", 0, 0, 0], ["Ni", "4i", 0.1977, 0, 0.1022], ["Ni", "4i", 0.4016, 0, 0.6998], ["Pt", "4i", 0.2002, 0, 0.6045], ["Pt", "4i", 0.4032, 0, 0.1863], ["Cu", "2c", 0, 0, 0.5]]}}, "values": {"formation_energy_eV_per_atom": -0.106, "energy_above_hull_meV_per_atom": 20, "cohesive_energy_eV_per_atom": 5.09, "band_gap_eV": 0.0, "states_at_fermi_level_per_eV_per_atom": 0.89, "unenhanced_sommerfeld_coefficient_mJ_per_K2_per_mol_of_atoms": 2.11, "density_g_per_cm3": 14.81, "volume_Å3_per_atom": 12.75, "magnetic_order": "ferromagnetic", "kind_of_order_is_decided_in_this_method": true, "net_moment_μB_per_formula_unit": 5.48, "formation_energy_with_spin_orbit_eV_per_atom": -0.099, "band_gap_with_spin_orbit_eV": 0.0, "states_at_fermi_level_with_spin_orbit_per_eV_per_atom": 0.93, "dimensions_of_bonding": 3, "is_polar": false, "nearest_neighbours_Å": {"Ni–Pt": 2.53, "Ni–Ni": 2.57, "Pt–Cu": 2.61}, "neighbours": {"Ni1": "6 Ni (2 at 2.57 and 4 at 2.59 Å), 4 Pt at 2.60 Å and 2 Cu at 2.61 Å [cuboctahedron]", "Ni2": "5 Ni (1 at 2.57, 2 at 2.65 and 2 at 2.71 Å) and 7 Pt at 2.57 to 2.69 Å [cuboctahedron]", "Ni3": "6 Pt at 2.53 to 2.69 Å, 4 Ni (2 at 2.59 and 2 at 2.65 Å) and 2 Cu at 2.65 Å [cuboctahedron]", "Pt1": "7 Ni at 2.59 to 2.63 Å, 1 Cu at 2.61 Å and 4 Pt (2 at 2.68 and 2 at 2.72 Å) [cuboctahedron]", "Pt2": "8 Ni at 2.53 to 2.69 Å, 2 Cu at 2.62 Å and 2 Pt at 2.72 Å [cuboctahedron]", "Cu": "6 Pt (2 at 2.61 and 4 at 2.62 Å) and 6 Ni (2 at 2.61 and 4 at 2.65 Å) [cuboctahedron]"}, "shortest_distances_of_other_pairs_Å": {"Cu–Cu": 3.75}, "lowest_mixture_of_other_formulas": [{"formula": "Ni3Pt", "space_group": "Pm-3m", "share_of_atoms": 0.4, "formation_energy_eV_per_atom": -0.09, "structure_is_from": "the Materials Project"}, {"formula": "NiPt", "space_group": "P4/mmm", "share_of_atoms": 0.4, "formation_energy_eV_per_atom": -0.132, "structure_is_from": "the Materials Project"}, {"formula": "PtCu", "space_group": "R-3m", "share_of_atoms": 0.2, "formation_energy_eV_per_atom": -0.184, "structure_is_from": "the Materials Project"}], "energy_above_that_mixture_meV_per_atom": 20}, "run_times": {"relaxation_and_ground_state": ["The learned potential PET-OMat, first guess at the structure, which DFT may not use (10 atoms): 11 s on 4 vCPUs (AMD EPYC).", "r²SCAN single point, 2 runs (10 atoms): 19 s (80 k-points, spin-polarised) and 21 s (405 k-points, light settings) on 4 vCPUs (AMD EPYC).", "r²SCAN single point, 35 runs (spin-polarised): from 13 s (10 atoms, 432 k-points, light settings) to 3.0 min (20 atoms, 240 k-points, light settings) on 16 vCPUs (AMD EPYC), summing to 27 min.", "r²SCAN relaxation, 4 runs (spin-polarised): from 25 s (10 atoms, 336 k-points, 5 steps) to 68 s (20 atoms, 160 k-points, 5 steps) on 16 vCPUs (AMD EPYC), summing to 3.4 min.", "r²SCAN single point with band energies (10 atoms, 768 k-points, bands at 432 k-points, spin-polarised): 61 s on 16 vCPUs (AMD EPYC).", "r²SCAN single point with density of states (10 atoms, 196 k-points, 1,568-point k-mesh for the density of states, spin-polarised): 26 s on 16 vCPUs (AMD EPYC).", "r²SCAN+SOC single point with density of states (10 atoms, 196 k-points, 1,568-point k-mesh for the density of states): 2.1 min on 16 vCPUs (AMD EPYC).", "Together these used 9.1 vCPU-hours."]}}